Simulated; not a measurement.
{"formula": "B0.967V0.033N", "space_group": "P6_3/mmc", "property": "random alloy", "of": {"alloy": "B1-xVxN", "x": 0.033}, "method": {"name": "r²SCAN+rVV10 on a special quasirandom cell of 60 atoms, at 0 K and without the entropy of mixing; the gap is HSE06's without spin–orbit coupling, from that cell's highest filled level to its lowest empty one", "program": "The DFT code, and icet 4.0 for the arrangement", "known_error": "In our tests on 44 magnetic insulators of 3d metals, HSE06 missed the measured gap, mostly an edge of absorption, by 0.7 eV on average, and was usually too wide."}, "notes": ["The gap is that of one small arrangement, whose outermost levels may lie on a few atoms, so it can differ in a larger cell.", "In our tests two codes' mixing energies differed by up to 1.3 meV per atom, which here would be 0.08 eV in the interaction parameter.", "The cell's spins were started in the antiferromagnetic order that was found for VN. No other start was tried, so a lower state may exist, and a real alloy's spins may be disordered. The mixing energy is taken from each end member's own lowest state, which for BN has no moments.", "Without a U, r²SCAN's gap in a compound with moments on an open d shell can be several times too narrow, or missing.", "HSE06 can hold up the moments of an open d shell, and open a false gap in a compound that is really a metal, or make a real gap far too wide.", "r²SCAN+rVV10 can choose the wrong magnetic order for an end member, or give one to a crystal that really has none.", "The cell holds a single V atom, so it shows an isolated impurity and no clusters.", "The distances are means over each shared site's 3 nearest atoms in the structure that is given, and leave out any bond that the cell has formed since."], "caution": "Some of these results are doubtful; see the notes after them.", "values": {"band_gap_eV": 3.28, "mixing_energy_meV_per_atom": 60.6, "interaction_parameter_eV_per_shared_site": 3.762, "formation_energy_eV_per_atom": -1.344, "net_spin_moment_μB_per_atom": 0.03, "mean_sizes_of_spin_moments_in_atomic_spheres_μB": {"V": 1.29}, "density_g_per_cm3": 2.4, "volume_Å3_per_atom": 9.04, "volume_above_vegards_law_percent": 1.3, "mean_lengths_of_the_given_structures_bonds_Å": {"B–N": 1.45, "V–N": 1.86}}, "structure": {"cell": {"a": 2.512, "c": 6.622}, "sites": [[{"B": 0.967, "V": 0.033}, "2c", "1/3", "2/3", 0.25], ["N", "2d", "1/3", "2/3", 0.75]], "relaxed_in": "r²SCAN+rVV10", "starting_structure": "one between the relaxed BN and VN, both begun in the structure of BN, which is a measured one from the Crystallography Open Database"}, "ground_state": {"method": "r²SCAN+rVV10", "program": "dft", "energy_above_hull_meV_per_atom": 66}, "notes_on_the_results": {"notes": ["The cell didn't keep the structure that is given, since its atoms moved up to 1.1 Å from their sites, so its values are those of a distorted form.", "VN keeps this space group, but differs much from BN in its atoms' places or its cell's shape, and the mixing energy and Vegard's law are taken from that form.", "By a learned potential, BN would distort in this structure and gain 4 meV per atom. Its energy and volume leave that out, while the alloy's cell was free to distort, so the mixing energy may be too low, and the departure from Vegard's law may be the distortion's.", "Among measured and predicted phases the hull is of BN (P6_3/mmc) and VN (P-6m2), and lies 5 meV per atom below those end members.", "One atom has most of the cell's spin, so the net moment is an isolated impurity's, and tells of no order.", "The structure is the supercell's average, in BN's symmetry, and the atoms lie up to 1.11 Å from its sites. A learned potential took the relaxation's first steps, and DFT finished it.", "The formation energy is relative to α-rhombohedral B, bcc V and N₂ molecules."]}, "run_times": {"this_property": ["r²SCAN+rVV10 single point (4 atoms, 324 k-points, spin-polarised): 4 s on 4 vCPUs (Intel Xeon).", "r²SCAN+rVV10 relaxation, 3 runs (4 atoms): from 6 s (324 k-points, 2 steps) to 31 s (324 k-points, 10 steps) on 4 vCPUs (Intel Xeon), summing to 43 s.", "r²SCAN+rVV10 single point with band energies, 3 runs (4 atoms, 324 k-points): from 4 s (bands at 38 k-points) to 5 s (bands at 140 k-points) on 4 vCPUs (Intel Xeon), summing to 13 s.", "The learned potential PET-OMat, first guess at the structure, which DFT may not use (4 atoms): 14 s on 4 vCPUs (AMD EPYC).", "r²SCAN+rVV10 single point, 23 runs: from 3 s (4 atoms, 972 k-points, light settings) to 18 s (8 atoms, 486 k-points, spin-polarised, light settings) on 4 vCPUs (Intel Xeon), summing to 2.8 min.", "r²SCAN+rVV10 single point, 5 runs (spin-polarised): from 4 s (8 atoms, 540 k-points, light settings) to 4.3 min (60 atoms, 336 k-points) on 16 vCPUs, summing to 4.7 min.", "r²SCAN+rVV10 relaxation, 6 runs (4 atoms): from 9 s (448 k-points, 4 steps) to 32 s (192 k-points, spin-polarised, 19 steps) on 4 vCPUs (Intel Xeon), summing to 1.7 min.", "r²SCAN+rVV10 relaxation, 3 runs: from 6 s (4 atoms, 6,400 k-points, 7 steps) to 5.6 min (60 atoms, 80 k-points, spin-polarised, 4 steps) on 16 vCPUs, summing to 5.9 min.", "r²SCAN+rVV10 single point with band energies, 3 runs (spin-polarised): from 24 s (4 atoms, 6,400 k-points, bands at 390 k-points) to 4.7 min (60 atoms, 336 k-points, bands at 100 k-points) on 16 vCPUs, summing to 9.2 min.", "The learned potential PET-OMat, relaxations of the shaken end members, with the choice of their supercell (60 atoms): 57 s on 4 vCPUs (Intel Xeon).", "icet and the learned potential PET-OMat, search for a special quasirandom structure, and its relaxation to start DFT from (60 atoms): 97 s on 4 vCPUs (Intel Xeon).", "r²SCAN+rVV10 relaxation, unconverged (60 atoms, 80 k-points, spin-polarised, 6 steps): 9.7 min on 16 vCPUs (Intel Xeon).", "HSE06 single point with band energies (60 atoms, 18 k-points, bands at 3 k-points, spin-polarised): 5.2 min on 32 vCPUs (Intel Xeon).", "Together these used 11 vCPU-hours.", "Its runs, timed or not, include those on its pure end members."]}}